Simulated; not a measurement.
{"material": "amorphous Al₀.₇Ti₀.₃O₁.₆₅ on 4H-SiC", "family": "amorphous insulators on GaN and silicon carbide", "design": {"channel": "4H-SiC", "host": "Al", "guest": "Ti", "share": 0.3, "nitrogen": 0}, "what": "one cell of amorphous Al₀.₇Ti₀.₃O₁.₆₅", "formula": "Al30Ti13O71", "method": "Quenched from the melt with the learned potential PET-MAD, which also gave the vibrations, and relaxed with its cell in r²SCAN (our DFT code). The gap with vibrations is from one snapshot, so its difference from the gap at rest is noisy. A gap is at Γ. It passes over one filled level for every 20 anions, and up to as many empty ones that are spread over fewer than ten atoms. The optical permittivity is from r²SCAN in VASP.", "check_against_measurements": {"summary": "Barriers for holes were compared with 18 photoemission values from three groups, mostly of simple oxides on GaN. A change of insulator within one group's values was 0.63 eV off, against 1.03 eV for predicting no change, but among the metal oxides alone it was hardly better than predicting no change. Barriers for electrons failed the same check (1.6 eV off, no better than no change), and oxynitrides, the interface's own dipole and the other properties are unchecked.", "properties": {"barrier for holes": {"bar": "missed, with an error in a change of 0.63 eV, where 0.5 was allowed and predicting no change gives 1.03", "least_change_taken_as_resolved": "0.65 eV"}}, "failed": {"barrier for electrons": "an error in a change of 1.63 eV, against a bar of 0.50 and 1.60 for predicting no change"}}, "known_limit": "Against 12 measured cases on GaN and SiC, ten of this method's conduction edges were within about 0.8 eV, as often high as low. MgO's was about 3 eV too low, and that of an oxide of Al and Ti 1.5 eV too high. So a change in the barrier for electrons between insulators was no better than predicting none.", "caveats": ["By our own rule, a cell is partly crystallised if its cations' strongest Bragg peak is over half a perfect crystal's. Glassy ones have 0.15 to 0.4 of it, and some lie between.", "The hybrid's gaps of these glasses can miss those of real films by about 2 eV either way. Silica's is 9.9 eV against a measured 8.9 (Afanas'ev and Stesmans, 2000), and MgO's barriers on GaN are 2.3 eV for holes and 0.1 for electrons, against a measured 1.2 and 2.8 (Supardan and colleagues, 2019)."], "quench_ps": 14.7, "partly_crystallised": false, "density_g_cm3": 3.116, "optical_permittivity_zz": 3.345, "gap_ev": {"r2scan": 3.578, "hse06": 4.911, "dielectric_dependent_pbe0": 6.199, "dielectric_dependent_pbe0_with_vibrations": 6.059}, "cations": {"Al": {"anions_around": 4.467, "median_bond_angstrom": 1.804}, "Ti": {"anions_around": 5.385, "median_bond_angstrom": 1.933}}, "largest_force_left_ev_angstrom": 0.053, "structure_from_learned_potential": {"lattice_angstrom": [[11.114, 0.0, 0.0], [0.0, 11.114, 0.0], [0.0, 0.0, 11.114]], "sites_fractional": [["O", 0.8014, 0.3604, 0.9485], ["Al", 0.0633, 0.1572, 0.2002], ["O", 0.1499, 0.1789, 0.0617], ["O", 0.3972, 0.1086, 0.0871], ["Al", 0.7708, 0.1595, 0.1231], ["O", 0.4412, 0.5991, 0.9874], ["Ti", 0.2407, 0.909, 0.3188], ["Ti", 0.498, 0.8707, 0.7541], ["Al", 0.8534, 0.1904, 0.689], ["O", 0.2007, 0.3795, 0.6726], ["O", 0.5966, 0.7189, 0.5174], ["Al", 0.4664, 0.3736, 0.3728], ["O", 0.1568, 0.2561, 0.2893], ["Ti", 0.8535, 0.064, 0.4083], ["O", 0.6961, 0.5415, 0.3101], ["Ti", 0.9495, 0.472, 0.0654], ["Al", 0.7025, 0.6431, 0.1827], ["Al", 0.2208, 0.5298, 0.7145], ["O", 0.7246, 0.9435, 0.4377], ["Ti", 0.687, 0.9109, 0.2697], ["O", 0.9833, 0.2361, 0.7677], ["O", 0.7898, 0.8537, 0.8739], ["O", 0.8637, 0.3847, 0.42], ["O", 0.7598, 0.7704, 0.2567], ["O", 0.9538, 0.1807, 0.3259], ["Ti", 0.6407, 0.1241, 0.8855], ["O", 0.8448, 0.1493, 0.5384], ["O", 0.4371, 0.815, 0.9469], ["Ti", 0.4541, 0.9899, 0.1959], ["O", 0.6175, 0.1856, 0.0535], ["O", 0.6095, 0.2736, 0.8275], ["Al", 0.954, 0.653, 0.713], ["O", 0.3405, 0.5212, 0.8173], ["O", 0.9471, 0.5276, 0.6095], ["O", 0.4314, 0.8916, 0.5818], ["O", 0.1162, 0.0106, 0.2432], ["O", 0.0397, 0.6184, 0.3497], ["Al", 0.3962, 0.6482, 0.2958], ["Ti", 0.8903, 0.9416, 0.977], ["O", 0.4266, 0.291, 0.237], ["O", 0.4622, 0.5341, 0.3911], ["Al", 0.2056, 0.3199, 0.5205], ["Al", 0.7215, 0.3891, 0.8132], ["O", 0.3643, 0.2986, 0.9717], ["Al", 0.0077, 0.336, 0.3474], ["Al", 0.1307, 0.2377, 0.7127], ["Ti", 0.2961, 0.796, 0.5687], ["O", 0.3408, 0.8718, 0.167], ["O", 0.1608, 0.9082, 0.6865], ["O", 0.6106, 0.3408, 0.4117], ["O", 0.1288, 0.7954, 0.2419], ["Al", 0.7337, 0.3846, 0.3289], ["O", 0.1849, 0.8971, 0.475], ["O", 0.0425, 0.3822, 0.9602], ["Al", 0.8254, 0.4373, 0.5643], ["Al", 0.5235, 0.7209, 0.0472], ["O", 0.9091, 0.6406, 0.8777], ["O", 0.591, 0.7376, 0.7808], ["O", 0.9633, 0.9313, 0.4081], ["Al", 0.3045, 0.2131, 0.3114], ["Al", 0.1286, 0.6367, 0.217], ["O", 0.3391, 0.7669, 0.396], ["Al", 0.4779, 0.259, 0.0863], ["Al", 0.0065, 0.8941, 0.2556], ["O", 0.5866, 0.9291, 0.1289], ["O", 0.9348, 0.1834, 0.0922], ["O", 0.7647, 0.0626, 0.2518], ["O", 0.7881, 0.5271, 0.104], ["O", 0.9186, 0.8974, 0.1278], ["O", 0.3521, 0.7597, 0.7351], ["Ti", 0.7875, 0.9123, 0.7143], ["O", 0.6937, 0.5266, 0.5607], ["Al", 0.6101, 0.5807, 0.4365], ["Al", 0.7025, 0.3959, 0.0658], ["O", 0.7438, 0.308, 0.1923], ["O", 0.6764, 0.7004, 0.024], ["O", 0.989, 0.0516, 0.8965], ["O", 0.9293, 0.9512, 0.6538], ["O", 0.6952, 0.5465, 0.7994], ["Al", 0.0678, 0.6824, 0.9284], ["O", 0.8064, 0.7303, 0.6867], ["Al", 0.28, 0.1515, 0.9749], ["Al", 0.0427, 0.8911, 0.5583], ["O", 0.5266, 0.0139, 0.8369], ["Al", 0.421, 0.4476, 0.9452], ["O", 0.7626, 0.0847, 0.767], ["Al", 0.6681, 0.6508, 0.6616], ["O", 0.1463, 0.1839, 0.5681], ["O", 0.7913, 0.3378, 0.6806], ["O", 0.5474, 0.4066, 0.0437], ["O", 0.6348, 0.9175, 0.6482], ["Al", 0.2971, 0.8531, 0.0152], ["O", 0.2746, 0.5898, 0.2218], ["O", 0.2499, 0.9824, 0.9432], ["Al", 0.5806, 0.8826, 0.4977], ["O", 0.0457, 0.6139, 0.0779], ["O", 0.1878, 0.1637, 0.8389], ["O", 0.1009, 0.4166, 0.4532], ["O", 0.2317, 0.6149, 0.5727], ["Ti", 0.1215, 0.9663, 0.8329], ["O", 0.038, 0.8412, 0.905], ["O", 0.5293, 0.9236, 0.3446], ["Al", 0.3559, 0.6752, 0.8742], ["O", 0.9886, 0.4126, 0.2052], ["O", 0.5277, 0.6834, 0.2033], ["Al", 0.7507, 0.6861, 0.881], ["O", 0.2265, 0.7227, 0.9614], ["O", 0.0241, 0.7335, 0.5815], ["O", 0.3422, 0.3022, 0.444], ["Ti", 0.0727, 0.586, 0.4981], ["O", 0.3343, 0.0555, 0.3191], ["O", 0.7712, 0.0547, 0.9957], ["Ti", 0.0249, 0.2209, 0.9509], ["O", 0.1046, 0.6132, 0.7842]]}, "structure_after_r2scan": {"lattice_angstrom": [[11.347, -0.067, -0.084], [-0.067, 11.033, 0.122], [-0.084, 0.122, 10.93]], "sites_fractional": [["O", 0.7953, 0.3514, 0.9502], ["Al", 0.065, 0.1615, 0.2065], ["O", 0.1491, 0.1865, 0.0661], ["O", 0.396, 0.1112, 0.0866], ["Al", 0.7755, 0.1596, 0.124], ["O", 0.4452, 0.607, 0.9909], ["Ti", 0.2449, 0.9128, 0.314], ["Ti", 0.4954, 0.8704, 0.7474], ["Al", 0.8478, 0.1905, 0.6866], ["O", 0.1978, 0.3809, 0.6709], ["O", 0.5988, 0.7196, 0.5109], ["Al", 0.4703, 0.3668, 0.3797], ["O", 0.1604, 0.257, 0.2967], ["Ti", 0.8582, 0.0561, 0.4165], ["O", 0.6916, 0.5309, 0.3051], ["Ti", 0.9508, 0.4775, 0.0644], ["Al", 0.7017, 0.6377, 0.1782], ["Al", 0.218, 0.5297, 0.7185], ["O", 0.7308, 0.9308, 0.4341], ["Ti", 0.6933, 0.9072, 0.2652], ["O", 0.9792, 0.2359, 0.7613], ["O", 0.7909, 0.85, 0.8763], ["O", 0.8609, 0.3844, 0.4222], ["O", 0.7568, 0.7636, 0.2564], ["O", 0.9588, 0.1781, 0.3337], ["Ti", 0.6412, 0.1183, 0.8885], ["O", 0.8272, 0.1562, 0.5321], ["O", 0.4353, 0.8211, 0.9402], ["Ti", 0.4625, 0.9919, 0.1922], ["O", 0.6143, 0.1741, 0.0625], ["O", 0.6071, 0.2662, 0.8267], ["Al", 0.9521, 0.6504, 0.7169], ["O", 0.3393, 0.5248, 0.8199], ["O", 0.9441, 0.5274, 0.6114], ["O", 0.4388, 0.8894, 0.5732], ["O", 0.1202, 0.0117, 0.2446], ["O", 0.0392, 0.6287, 0.3494], ["Al", 0.4001, 0.6389, 0.2905], ["Ti", 0.8882, 0.9386, 0.9798], ["O", 0.4294, 0.2898, 0.2394], ["O", 0.4671, 0.5283, 0.3933], ["Al", 0.2038, 0.323, 0.5139], ["Al", 0.7151, 0.3847, 0.814], ["O", 0.3653, 0.3054, 0.975], ["Al", 0.0011, 0.3368, 0.3534], ["Al", 0.1234, 0.2397, 0.708], ["Ti", 0.3093, 0.782, 0.5514], ["O", 0.3452, 0.876, 0.1666], ["O", 0.1307, 0.9446, 0.6909], ["O", 0.6104, 0.3268, 0.4174], ["O", 0.1377, 0.7971, 0.2351], ["Al", 0.7295, 0.3742, 0.3345], ["O", 0.1931, 0.8821, 0.4797], ["O", 0.0337, 0.3879, 0.956], ["Al", 0.823, 0.4395, 0.5658], ["Al", 0.5288, 0.7371, 0.0487], ["O", 0.9126, 0.6363, 0.8826], ["O", 0.5814, 0.7346, 0.7707], ["O", 0.9724, 0.9255, 0.406], ["Al", 0.3059, 0.2141, 0.3124], ["Al", 0.1336, 0.6367, 0.2189], ["O", 0.3509, 0.7597, 0.389], ["Al", 0.4813, 0.258, 0.0866], ["Al", 0.0143, 0.8901, 0.2554], ["O", 0.5793, 0.9082, 0.1215], ["O", 0.9375, 0.1835, 0.0961], ["O", 0.774, 0.0581, 0.254], ["O", 0.7924, 0.5285, 0.1003], ["O", 0.9177, 0.8909, 0.1334], ["O", 0.3474, 0.7636, 0.729], ["Ti", 0.7841, 0.9136, 0.7102], ["O", 0.6948, 0.5281, 0.5577], ["Al", 0.6124, 0.5831, 0.4301], ["Al", 0.7057, 0.3972, 0.0676], ["O", 0.7462, 0.3045, 0.1949], ["O", 0.6749, 0.698, 0.0206], ["O", 0.9823, 0.0556, 0.9016], ["O", 0.9093, 0.9532, 0.6246], ["O", 0.6943, 0.5442, 0.8021], ["Al", 0.0735, 0.6859, 0.9292], ["O", 0.8031, 0.7265, 0.6935], ["Al", 0.2766, 0.1606, 0.9789], ["Al", 0.0434, 0.8933, 0.5591], ["O", 0.5305, 0.0126, 0.8336], ["Al", 0.4236, 0.4554, 0.9504], ["O", 0.7645, 0.0811, 0.7693], ["Al", 0.666, 0.6497, 0.6605], ["O", 0.1397, 0.1878, 0.5626], ["O", 0.7862, 0.3374, 0.6827], ["O", 0.5532, 0.4055, 0.042], ["O", 0.6355, 0.9219, 0.645], ["Al", 0.3007, 0.8588, 0.0117], ["O", 0.2737, 0.5829, 0.2254], ["O", 0.2509, 0.9917, 0.9464], ["Al", 0.5841, 0.8837, 0.4942], ["O", 0.0521, 0.6148, 0.0791], ["O", 0.1779, 0.1745, 0.8446], ["O", 0.0963, 0.4221, 0.4526], ["O", 0.2278, 0.6143, 0.5709], ["Ti", 0.1152, 0.9781, 0.8441], ["O", 0.0357, 0.8436, 0.9122], ["O", 0.5383, 0.938, 0.3408], ["Al", 0.3573, 0.6798, 0.874], ["O", 0.9891, 0.4122, 0.2065], ["O", 0.5296, 0.6797, 0.2049], ["Al", 0.7579, 0.6812, 0.8824], ["O", 0.2295, 0.728, 0.959], ["O", 0.0222, 0.7355, 0.59], ["O", 0.3424, 0.3021, 0.4477], ["Ti", 0.0688, 0.5905, 0.5009], ["O", 0.3362, 0.0549, 0.3198], ["O", 0.7711, 0.0517, 0.001], ["Ti", 0.0238, 0.2248, 0.9516], ["O", 0.1039, 0.6114, 0.787]]}, "run_times": ["r²SCAN and HSE06 on the channel's crystal in our DFT code (8 atoms): 8 s on 16 vCPUs (Intel Xeon).", "melt, quench and vibrations of the glass with PET-MAD, 6 runs (114 atoms): 2,612 to 3,048 s each on 4 vCPUs (AMD EPYC).", "r²SCAN relaxation of the glass in our DFT code, 6 runs (114 atoms): 104 to 600 s each on 16 vCPUs (AMD EPYC, Intel Xeon).", "levels of the glass in our DFT code, once with HSE06 and twice with dielectric-dependent PBE0, 6 runs (114 atoms): 201 to 953 s each on 16 vCPUs (AMD EPYC).", "melt and quench of the insulator on the channel with PET-MAD, 10 runs (286 atoms): 925 to 2,164 s each on 16 vCPUs (AMD EPYC, Intel Xeon).", "r²SCAN relaxation of the stack in our DFT code, 10 runs (382 atoms): 219 to 510 s each on 16 vCPUs (Intel Xeon)."]}